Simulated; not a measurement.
{"formula": "Sn3Sb8", "space_group": "R-3m", "property": "electric field gradients and quadrupole couplings", "method": {"name": "r²SCAN+rVV10", "program": "dft", "known_error": "In our tests on 74 crystals, 83 quadrupole couplings of various elements lay typically 10% from the measured ones, and within 25% four times in five, though small ones can be far off."}, "notes": ["The gradients are for atoms at rest. Vzz is the tensor's principal value of largest size. A coupling is the size of eQVzz/h, for the isotope's tabulated quadrupole moment Q (Stone, IAEA, INDC(NDS)-0833, 2021). A site's number counts its element's sites in the structure's order.", "Spin–orbit coupling is left out, which can move the gradients at and beside Sn and Sb. In our tests it moved some heavy elements' by next to nothing, and Bi's in Bi₂Se₃ by over half."], "caution": "Some of these results are doubtful; see the notes after them.", "values": {"sites": {"Sn1": {"Vzz_1e21_V_per_m2": null}, "Sn2": {"Vzz_1e21_V_per_m2": -2.09, "asymmetry": 0.0}, "Sb1": {"Vzz_1e21_V_per_m2": -5.55, "asymmetry": 0.0, "Vzz_axis": "along c", "isotope": "121Sb", "quadrupole_coupling_size_MHz": 72.8, "highest_NQR_line_MHz": 21.9}, "Sb2": {"Vzz_1e21_V_per_m2": -5.15, "asymmetry": 0.0, "Vzz_axis": "along c", "isotope": "121Sb", "quadrupole_coupling_size_MHz": 67.6, "highest_NQR_line_MHz": 20.3}, "Sb3": {"Vzz_1e21_V_per_m2": 0.14, "asymmetry": 0.0, "Vzz_axis": "along c", "isotope": "121Sb", "quadrupole_coupling_size_MHz": 1.89, "highest_NQR_line_MHz": 0.568}, "Sb4": {"Vzz_1e21_V_per_m2": -5.42, "asymmetry": 0.0, "Vzz_axis": "along c", "isotope": "121Sb", "quadrupole_coupling_size_MHz": 71.1, "highest_NQR_line_MHz": 21.3}}}, "structure": {"cell": {"a": 4.37, "c": 59.207}, "sites": [["Sn", "3a", 0, 0, 0], ["Sn", "6c", 0, 0, 0.2763], ["Sb", "6c", 0, 0, 0.0919], ["Sb", "6c", 0, 0, 0.1795], ["Sb", "6c", 0, 0, 0.364], ["Sb", "6c", 0, 0, 0.451]], "relaxed_in": "r²SCAN+rVV10", "starting_structure": "a calculated one from the Alexandria database"}, "ground_state": {"method": "r²SCAN+rVV10", "program": "dft", "energy_above_hull_meV_per_atom": 13, "magnetic_order": "none"}, "notes_on_the_results": {"notes": ["In 10²¹ V/m², Vzz comes out as +0.6 (asymmetry 0.00) at Sn1. That isn't given as a value, since it changes much with the k-points.", "At Sb1, a coarser mesh of k-points changes the gradient by 6%.", "At Sb3, a coarser mesh of k-points changes the gradient by 12%.", "By Löwdin's projections, Sb1's p orbital along the axis of Vzz holds 1.11 electrons, and the two across it 1.05 each on average; Sb2's p orbital along the axis of Vzz holds 1.11 electrons, and the two across it 1.04 each on average; Sb4's p orbital along the axis of Vzz holds 1.10 electrons, and the two across it 1.03 each on average. These counts move charge from anions to cations, so they compare only between sites with like neighbours, and to about 0.03 electron. In our tests an imbalance of under 0.2 electron followed the gradient poorly.", "At Sn2, a coarser mesh of k-points may change the gradient by up to a quarter, or by 0.04 × 10²¹ V/m² where it is small."]}, "run_times": {"this_property": ["r²SCAN+rVV10 single point with electric field gradients (11 atoms, 675 k-points): 12 s on 16 vCPUs (AMD EPYC).", "r²SCAN+rVV10 single point with electric field gradients (11 atoms, 242 k-points): 24 s on 4 vCPUs (AMD EPYC).", "r²SCAN+rVV10 single point (11 atoms, 361 k-points): 12 s on 16 vCPUs (AMD EPYC).", "Together these used 8.0 vCPU-minutes."]}}